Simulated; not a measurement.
{"formula": "CdZn7Se8", "space_group": "F-43m", "property": "barrier to an ion's migration", "of": {"ion": "Zn", "charge": 2, "mechanism": "vacancy", "path": "the easiest"}, "method": {"name": "r²SCAN in a supercell, on paths from nudged elastic bands in the learned potential PET-MAD", "program": "The DFT code, with UPET 0.3.1 and ASE 3.30 for the paths", "known_error": "For doubly charged ions in crystals without moments we have compared only four barriers with measurements, which plain r²SCAN missed by 0.1 to 0.3 eV, three of them too low."}, "notes": ["The barrier is the least energy, above the lowest form of one isolated vacancy, at which the hops that were found join into an endless path. The energy to make the vacancy, its binding to other defects, and zero-point motion are left out.", "The supercell has 64 atoms and repeats every 11.5 Å, with the crystal's lattice held. The vacancy is made by removing Zn²⁺, against a uniform background charge, so no polaron goes with it.", "The potential's own values, the neighbours at the saddle and the size corrections come from structures that the learned potential PET-MAD relaxed and DFT didn't. The potential was trained on r²SCAN, and has no notion of charge.", "Each energy has its own size correction, for the strain between the defect and its periodic copies, which the potential finds in a cell of 256 atoms. By a sum over point charges, the charge's interaction with its copies makes the barrier too high by about 0.5 eV divided by the static permittivity, which wasn't calculated.", "An element's sites are numbered in the order in which the structure lists them.", "Fixed settings of the search for hops, unless a run says otherwise: BFGS relaxes the defect's forms to 0.015 eV/Å or for 150 steps, whichever comes first. A band starts with 5 to 9 images between its ends, and has springs of 1 eV/Å² and the improved tangent. FIRE moves it to 0.3 eV/Å or for 25 steps, and then, with its top image climbing and looser limits for the others, to 0.04 eV/Å or for 80 steps. A band that passes a resting place is split there. A top image that hasn't settled is then moved on its own, by BFGS. A hop is given up if its ends relax to other places, if over 0.12 eV/Å is left on its top image, or if an atom jumps over 2.2 Å between images. In a larger cell BFGS relaxes each form and saddle to 0.01 eV/Å or for 110 steps, with a saddle kept from moving along its band. Any band still running 120 minutes into the search is stopped, and so is any relaxation at 180 minutes.", "Fixed settings of DFT's correction of a hop: it takes up to 10 quasi-Newton steps, which start from the potential's force constants and move no atom over 0.2 Å. They end once the next is predicted to change the energy by under 0.02 eV, or 0.06 after the last that is allowed, and that change is added. A saddle whose first forces reach 0.15 eV/Å (rms) is also tested by a step off it, if any step is left.", "The remaining notes are on the crystal's structure and ground state.", "The gap in r²SCAN is typically 20 to 30% too narrow, by our tests."], "caution": "Some of these results are doubtful; see the notes after them.", "structure": {"cell": {"a": 11.452}, "sites": [["Cd", "4a", 0, 0, 0], ["Zn", "4b", 0.5, 0.5, 0.5], ["Zn", "24g", 0.0007, 0.25, 0.25], ["Se", "16e", 0.3749, 0.3749, 0.3749], ["Se", "16e", 0.8692, 0.8692, 0.8692]], "relaxed_in": "r²SCAN", "starting_structure": "an ordered model of a disordered alloy, made by putting other elements into a structure from the Materials Project or the Crystallography Open Database and relaxing it with the learned potential PET-OMat"}, "values": {"barrier_eV": 1.22, "path_crosses_the_crystal": "in all three directions", "hops_calculated_in_DFT": [{"between": "Zn1 and Zn2", "length_Å": 4.05, "direction": "along ⟨110⟩", "saddle_above_the_lowest_form_eV": 1.22}, {"between": "Zn2 and Zn2", "length_Å": 4.06, "direction": "along ⟨110⟩", "saddle_above_the_lowest_form_eV": 1.28}, {"between": "Zn2 and Zn2", "length_Å": 4.04, "direction": "along ⟨110⟩", "saddle_above_the_lowest_form_eV": 1.44}], "energy_above_the_lowest_form_eV": {"Zn1": 0.0, "Zn2": 0.04}, "neighbours_of_the_moving_ion": {"at_the_limiting_saddle": "2 Se at 2.35 to 2.75 Å, 3 more Se at 2.76 to 2.80 Å and 2 Zn at 3.18 Å", "nearest_other_atom_there": "Se at 3.63 Å", "nearest_Se_there_had_they_not_moved": "2.09 to 2.94 Å", "nearest_Se_when_it_is_on_its_lattice_site": "4 at 2.46 Å"}, "size_correction_in_the_barrier_eV": -0.04, "by_the_learned_potential_alone": {"barrier_eV": 1.28, "energies_along_the_limiting_hop_without_size_correction_eV": [0.01, 0.23, 0.68, 1.13, 1.32, 1.1, 0.66, 0.23, 0.0], "limiting_hop_bows_by_Å": 0.7}}, "ground_state": {"method": "r²SCAN", "program": "dft", "energy_above_hull_meV_per_atom": 12, "magnetic_order": "none"}, "notes_on_the_results": {"notes": ["As the potential relaxes it, without DFT, the vacancy is lowest at Zn1. It is 0.01 eV higher at Zn2.", "For the lowest vacancy, the limiting saddle, the other form and the other saddles, DFT's energy is that of a structure which the potential relaxed and DFT didn't, since DFT's forces on it were already small.", "On the potential's vacancy and saddle, r²SCAN found forces of 0.06 eV/Å (rms), so small that the energy to be gained by relaxing was only estimated.", "In the supercell the potential has 1.32 eV for the saddle that limits its own easiest path, and on the same structures, with no atom moved, a second potential, PET-OMat, has 1.21 eV.", "The search follows a limited number of forms and hops, and can miss a lower path. Of 6 candidate hops, 4 were followed to a saddle."]}, "run_times": {"this_property": ["The learned potential PET-MAD, relaxations and nudged elastic bands for a vacancy's hops (63 atoms, at least 4 paths, minima and saddles relaxed again with 255 atoms): 2.3 min on 16 vCPUs (AMD EPYC).", "The learned potential PET-MAD, finite-difference Hessian to precondition DFT's steps, 5 runs (63 atoms): 34 to 38 s each on 4 vCPUs (Intel Xeon), summing to 3.0 min.", "r²SCAN single point, 5 runs (63 atoms, 1 k-point, charged cell): 29 to 38 s each on 4 vCPUs (AMD EPYC), summing to 2.8 min.", "Together these used 60 vCPU-minutes."]}}